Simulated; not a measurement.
{"formula": "LaGeF", "space_group": "Cmcm", "property": "optical response and colour of a metal", "method": {"name": "r²SCAN", "program": "dft", "known_error": "In our tests on 21 metals, its reflectance near 633 nm missed the measured one by 4 percentage points in the median, but by 19 to 28 in copper, TiN and AuAl₂, and in an earlier test by 38 in VN."}, "notes": ["The spectrum is that of independent particles, without local fields or spin–orbit coupling. The free electrons' damping isn't calculated, but taken as 0.1 eV. The transitions between bands are smeared by 0.1 eV, and their lifetimes, which would smooth peaks and dips, are left out.", "A reflectance is a flat surface's at normal incidence, and the colour is that of its mirror reflection in daylight. They and ε are means over polarisations. The film is free-standing and has that mean ε, and the sunlight is AM1.5G. The sphere is far smaller than the wavelength, and a value for a range is a mean over photon energy. The dip is the lowest clear local minimum from 390 to 750 nm, and its place is only rough.", "r²SCAN misplaces the f levels of La, so the transitions from or to them are unreliable.", "The lowest plasmon is taken as the first energy at which ε₁ rises through zero with an ε₂ under 2, or under 5 if that zero is sharp. The strongest peak of energy loss can lie far higher."], "caution": "The crystal's structure or ground state is in some doubt; see the notes after the results.", "values": {"unscreened_plasma_energy_of_free_electrons_eV": 1.89, "least_unscreened_plasma_energy_over_polarisations_eV": 0.54, "polarisation_of_plasmon_and_onset": "along c", "lowest_plasmon_eV": 0.6, "interband_onset_eV": null, "width_of_clear_window_above_plasmon_eV": 0.0, "reflectance_percent": {"450 nm": 34, "550 nm": 42, "633 nm": 41, "650 nm": 40}, "permittivity_at_633_nm": {"ε1": 11, "ε2": 12}, "dip_in_reflectance": {"wavelength_nm": 450, "reflectance_percent": 34}, "interband_ε2": {"0.5 eV": 3.7, "0.75 eV": 2.0, "1 eV": 7.5, "1.25 eV": 8.6, "1.5 eV": 8.1, "2 eV": 13, "3 eV": 9.1, "5 eV": 7.2}, "colour_CIELAB": {"L*": 70, "a*": -3, "b*": 8, "C*": 9}, "sunlight_absorbed_by_an_opaque_piece_percent": 63, "daylight_through_a_10_nm_film_percent": 36, "width_of_hyperbolic_range_eV": 0.23, "absorption_of_a_small_sphere_in_water_um2_per_um3": {"400 to 700 nm": 12, "700 to 1350 nm": 3.4}, "mean_interband_ε2_from_800_to_2500_nm": 6.1}, "structure": {"cell": {"a": 4.202, "b": 14.097, "c": 4.021}, "sites": [["La", "4c", 0, 0.1379, 0.25], ["Ge", "4c", 0, 0.4485, 0.25], ["F", "4c", 0, 0.745, 0.25]], "relaxed_in": "r²SCAN", "starting_structure": "a calculated one from the Alexandria database"}, "ground_state": {"method": "r²SCAN", "program": "dft", "energy_above_hull_meV_per_atom": 0, "magnetic_order": "none"}, "notes_on_the_results": {"notes": ["The free electrons' plasma energy is 1.89 eV (2.1 along a, 0.5 along b and 2.5 along c). The plasmon is given for light polarised along c, where the crystal conducts best. With the transitions between bands, the lowest plasmon lies at 0.60 eV, where that polarisation's ε₁ rises through zero and ε₂, with the free electrons' part, is 4.7. With such a loss a zero counts only if its width is under a fifth of its energy, and this one's width is 0.10 eV, which depends on the assumed damping. By axis, the lowest plasmons are: none under 8 eV (a zero at 0.59 eV is too damped) along a, none under 8 eV (a zero at 4.93 eV is too damped) along b and 0.60 eV along c.", "Up to 8 eV, the mean ε₂ of the transitions between bands has local peaks of 13 at 2.1 eV and 14 at 3.3 eV. For light polarised along c, the ε₂ of the transitions between bands is already over 1 at 0.3 eV, the lowest energy that is looked at, so no onset is given. It is over 1 at the plasmon, so no clear window, in which it would stay under 1, opens there.", "At 633 nm, by axis, ε is 12 + 19i along a, 11 + 3.3i along b and 11 + 15i along c. Depending on the polarisation, it reflects 47% along a, 31% along b and 44% along c, a contrast of 17 points by the unrounded values.", "Between 0.5 and 5 eV, a small sphere of it in water absorbs with its most prominent peak at 0.57 eV, where its cross-section for each volume is 7.5 μm² per μm³ and ε is −1.2 + 4.4i for the polarisation that absorbs most. By 5 eV that cross-section has risen further, to 59. The sphere's plasmon needs ε₁ near −3.5 and a small ε₂.", "From 0.3 eV, the lowest energy that is looked at, to 0.53 eV the crystal is hyperbolic: ε₁ is negative for one polarisation and positive for another, and in both larger in size than ε₂. The loss matters least at 0.30 eV, where ε is −35 + 24i along a, 8.0 + 5.1i along b and −44 + 42i along c. Its upper end is set by the negative ε₁, and just beyond it ε is −6.7 + 7.1i along c.", "The remaining notes are on the crystal's structure and ground state.", "The ground state's bands, in r²SCAN, touch or overlap only slightly, and that functional can close a real gap."]}, "run_times": {"this_property": ["r²SCAN single point with independent-particle optics (6 atoms, 480 k-points, 120-point k-mesh for the optics, 92 bands, k·p interpolation between the k-points): 50 s on 4 vCPUs (AMD EPYC)."]}}